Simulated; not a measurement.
{"formula": "V12Ga3P", "space_group": "Pmmm", "property": "relaxed structure and formation energy", "method": {"name": "r²SCAN", "program": "dft", "known_error": "On magnetic metals in our tests, it missed measured formation enthalpies by 0.08 eV per atom and volumes by 2% on average. Its competing phases and elements may have used any of our builds. Put on one zero, their energies agreed within 0.13 meV per atom in nine of ten, but about one magnetic run in fifty ended in another state."}, "notes": ["A learned potential took the relaxation's first steps, and DFT finished it. No distortion of lower symmetry was looked for, except any that an order of spins or orbitals brings, so the crystal may be unstable against one.", "The hull is built from a list of measured and predicted phases of these elements, in the same method. Most of those were relaxed by a learned potential and then loosely by DFT, which in a few left the potential's cell as it was.", "In our tests the cohesive energies of 22 transition metals missed by 0.4 eV per atom on average, and a compound carries its elements' errors in proportion.", "The states at the Fermi level are averaged over about 0.1 eV.", "A label such as V1 counts that element's sites, in the structure's order.", "Our list of phases has no other structure of this formula, so none was compared.", "r²SCAN can give a metal moments that are too large, or that the real one lacks, and can choose the wrong order."], "caution": "Some of these results are doubtful; see the notes after them.", "structure": {"cell": {"a": 4.727, "b": 4.729, "c": 9.521}, "sites": [["V", "2i", 0.249, 0, 0], ["V", "2j", 0.2592, 0, 0.5], ["V", "2r", 0, 0.5, 0.1257], ["V", "2r", 0, 0.5, 0.3782], ["V", "4v", 0.5, 0.2551, 0.2611], ["Ga", "1f", 0.5, 0.5, 0], ["Ga", "2q", 0, 0, 0.2529], ["P", "1h", 0.5, 0.5, 0.5]], "relaxed_in": "r²SCAN", "before_relaxation": {"source": "a calculated one from the Alexandria database", "space_group": "Pmmm", "cell": {"a": 4.725, "b": 4.733, "c": 9.547}, "sites": [["V", "2i", 0.2467, 0, 0], ["V", "2j", 0.2571, 0, 0.5], ["V", "2r", 0, 0.5, 0.1243], ["V", "2r", 0, 0.5, 0.3796], ["V", "4v", 0.5, 0.2587, 0.259], ["Ga", "1f", 0.5, 0.5, 0], ["Ga", "2q", 0, 0, 0.251], ["P", "1h", 0.5, 0.5, 0.5]]}}, "values": {"formation_energy_eV_per_atom": -0.346, "energy_above_hull_meV_per_atom": 46, "cohesive_energy_eV_per_atom": 4.59, "band_gap_eV": 0.0, "states_at_fermi_level_per_eV_per_atom": 1.07, "unenhanced_sommerfeld_coefficient_mJ_per_K2_per_mol_of_atoms": 2.52, "density_g_per_cm3": 6.64, "volume_Å3_per_atom": 13.3, "magnetic_order": "antiferromagnetic", "kind_of_order_is_decided_in_this_method": false, "net_moment_μB_per_formula_unit": 0.0, "dimensions_of_bonding": 3, "is_polar": false, "nearest_neighbours_Å": {"V–V": 2.28, "V–P": 2.55, "V–Ga": 2.65}, "neighbours": {"V1 and V3": "10 V (2 at 2.35 to 2.40 and 8 at 2.90 to 3.01 Å) and 4 Ga at 2.65 to 2.68 Å", "V2 and V4": "10 V (2 at 2.28 to 2.45 and 8 at 2.82 to 2.90 Å), 2 P at 2.62 to 2.63 Å and 2 Ga at 2.65 Å", "V5": "10 V (2 at 2.32 to 2.41 and 8 at 2.82 to 3.01 Å), 1 P at 2.55 Å and 3 Ga (2 at 2.65 and 1 at 2.74 Å)", "Ga1 and Ga2": "12 V at 2.65 to 2.74 Å [icosahedron]", "P": "12 V (4 at 2.55, 4 at 2.62 and 4 at 2.63 Å) [PV₁₂ icosahedron]"}, "lowest_mixture_of_other_formulas": [{"formula": "V3Ga", "space_group": "Fm-3m", "share_of_atoms": 0.75, "formation_energy_eV_per_atom": -0.278, "structure_is_from": "our own calculations"}, {"formula": "V3P", "space_group": "P4_2/n", "share_of_atoms": 0.25, "formation_energy_eV_per_atom": -0.735, "structure_is_from": "the Materials Project"}], "energy_above_that_mixture_meV_per_atom": 46}, "notes_on_the_results": {"notes": ["The formation energy is relative to bcc V, α-Ga and black P (measured enthalpies usually start from red P or else from white P, which lies higher).", "The magnetic order is undecided, since the lowest states are too close to rank with confidence.", "In its magnetic order, a distortion strains the crystal by up to 0.4% and shifts atoms by up to 0.07 Å, which is averaged out in the structure that is given."]}, "run_times": {"relaxation_and_ground_state": ["The learned potential PET-OMat, first guess at the structure, which DFT may not use (16 atoms): 11 s on 4 vCPUs (AMD EPYC).", "r²SCAN single point, 3 runs (16 atoms): from 16 s (168 k-points, light settings) to 24 s (48 k-points, spin-polarised) on 4 vCPUs (AMD EPYC), summing to 62 s.", "r²SCAN single point, 59 runs (spin-polarised): from 10 s (16 atoms, 168 k-points, light settings) to 2.1 min (32 atoms, 256 k-points) on 16 vCPUs, summing to 25 min.", "r²SCAN relaxation, 8 runs (spin-polarised): from 26 s (16 atoms, 180 k-points, 5 steps) to 2.8 min (32 atoms, 256 k-points, 2 steps) on 16 vCPUs (AMD EPYC), summing to 12 min.", "r²SCAN single point with band energies (16 atoms, 512 k-points, bands at 303 k-points, spin-polarised): 2.0 min on 16 vCPUs (AMD EPYC).", "Together these used 10 vCPU-hours."]}}